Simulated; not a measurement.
{"formula": "Y3CuAl4", "space_group": "Pmmn", "property": "plasma frequency and Fermi velocity", "method": {"name": "r²SCAN", "program": "The DFT code and BoltzTraP2 26.3.1", "known_error": "In our tests on 28 metals, its plasma frequencies missed the measured ones by 13% in the median and were mostly too high, most of all in the magnets Fe and FeSn, at 1.7 and 2.6 times the measured."}, "notes": ["BoltzTraP2 interpolated the bands from 720 irreducible k-points. The sums over the Fermi surface are at 300 K, without spin–orbit coupling. The plasma frequency is Drude's, unscreened. All electrons are taken to have one mean free path λ, which isn't calculated. Correlations that make electrons heavier are left out."], "structure": {"origin_choice": 2, "cell": {"a": 5.537, "b": 10.786, "c": 5.888}, "sites": [["Y", "2a", 0.25, 0.25, 0.061], ["Y", "4e", 0.25, 0.5081, 0.6776], ["Cu", "2b", 0.25, 0.75, 0.823], ["Al", "4e", 0.25, 0.6095, 0.1628], ["Al", "4f", 0.0068, 0.25, 0.539]], "relaxed_in": "r²SCAN", "starting_structure": "a calculated one from the Alexandria database"}, "values": {"plasma_frequency_eV": 2.53, "rms_fermi_velocity_1e5_m_per_s": 3.05, "resistivity_times_mean_free_path_1e-16_ohm_m2": 25.7, "lowest_plasma_frequency_eV": 2.26, "highest_plasma_frequency_eV": 2.78, "resistivity_times_mean_free_path_along_best_axis_1e-16_ohm_m2": 21.7, "resistivity_times_mean_free_path_along_worst_axis_1e-16_ohm_m2": 29.0}, "ground_state": {"method": "r²SCAN", "program": "dft", "energy_above_hull_meV_per_atom": 97, "magnetic_order": "none"}, "notes_on_the_results": {"notes": ["The plasma frequency is 2.78 eV along b, 2.51 along a and 2.26 along c, with a root mean square of 2.53. On their own k-mesh, these sums have 0.58 states per eV and atom at the Fermi level.", "The resistivity times λ is 21.7 × 10⁻¹⁶ Ω m² along b, 27.6 along a and 29.0 along c, with a harmonic mean of 25.7."]}, "run_times": {"this_property": ["r²SCAN single point with band energies, 7 runs (16 atoms, 144 k-points): from 13 s to 31 s (both of those: bands at 320 k-points) on 16 vCPUs, summing to 2.4 min.", "BoltzTraP2, band interpolation and Boltzmann transport, 4 runs (16 atoms): from 3 s (8 bands, 50 irreducible k-points) to 7 s (10 bands, 720 irreducible k-points) on 4 vCPUs (AMD EPYC), summing to 16 s.", "Together these used 40 vCPU-minutes."]}}